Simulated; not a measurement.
{"formula": "PdSO4", "space_group": "C2/c", "property": "point defect", "of": {"defect": "O vacancy", "site": ["O", "8f", 0.1682, 0.0577, 0.7856]}, "method": {"name": "DD-RSH-CAM supercell at one k-point, with the atoms held where r²SCAN left them after a search in PBEsol, and corrected for its size", "program": "VASP 6.6.1, with our DFT code for the band gap and the permittivities, and pydefect 0.10.1 for the correction", "known_error": "Seven anion vacancies' levels were 0.2 eV from measured ones on average."}, "notes": ["VASP then ran DD-RSH-CAM on one of the defect's structures and on the perfect cell, with the atoms held. Those are the states that were stable in r²SCAN or might become so, and the hybrid hasn't tested any other charge. The valence-band top is the perfect cell's highest level, moved by r²SCAN's step from its k-point to the true top, and the gap of 5.6 eV is DD-RSH-CAM's by our DFT code. DD-RSH-CAM's share of exact exchange falls from 100% at short range to 26% at long range, which is the inverse of the crystal's electronic permittivity, and is half way between at 0.4 Å. Where a band edge is made of d levels whose shell isn't full, DD-RSH-CAM's gap can be far too wide: by 1 to 3 eV in the monoxides from MnO to NiO (Liu et al., 2020, J. Phys.: Condens. Matter 32, 015502). In our tests it is 0.7 eV too wide in TiO₂, whose shell is empty, and in LiCoO₂, whose cobalt has no moment, it is 6.5 eV where HSE06 gives 4.2.", "The remaining notes are on the crystal's structure and ground state.", "In our tests on compounds of Rh, Ir, Pd, Pt or Au with oxygen or a halogen, the gap in r²SCAN was typically 30 to 50% narrower than HSE06's, which may itself be too wide."], "caution": "Some of these results are doubtful; see the notes after them.", "values": {"host_band_gap_eV": 5.65, "stable_charges": [0], "further_charges_may_be_stable": true, "transition_levels": []}, "structure": {"cell": {"a": 7.471, "b": 6.02, "c": 7.691, "beta": 99.67}, "sites": [["Pd", "4c", 0.25, 0.25, 0], ["S", "4e", 0, 0.0779, 0.25], ["O", "8f", 0.0135, 0.2173, 0.0932], ["O", "8f", 0.1682, 0.0577, 0.7856]], "relaxed_in": "r²SCAN", "starting_structure": "a calculated one from the Materials Project"}, "ground_state": {"method": "r²SCAN", "program": "our DFT code", "energy_above_hull_meV_per_atom": 9, "magnetic_order": "none"}, "notes_on_the_results": {"notes": ["Charges from +2 to −2 were calculated, in a supercell of 48 atoms whose images lie 9.6 Å apart. There, at one mean-value k-point, away from Γ, VASP relaxed eight defect structures with PBEsol, and then, with r²SCAN, the best at each charge that the defect held. A relaxation stops, often at its first step in the second functional, once it is predicted to gain under 4 meV more in the first or 8 meV in the second, and that gain is counted. One that runs out of steps may have up to 50 meV left. The size correction (after Kumagai and Oba) uses a static permittivity of 5.1 to 6.4 by axis. Of two sites it is on the one that is lowest at a charge of +2, by 0.65 eV in PBEsol. Its other charges were started only there, and on another site its levels may differ.", "The defect is neutral at every Fermi level, with no level found in the gap. No positive state was found to be stable in the gap. No negative state was found to be stable in the gap.", "Counting from the valence-band top, the study from r²SCAN's energies, in HSE06's gap of 3.2 eV, has no level in the gap.", "At a charge of 0, its nearest S (at first 1.48 Å away) moves about 0.3 Å inwards.", "At a charge of 0, DD-RSH-CAM leaves a force of 1.8 eV/Å, net of any in the perfect cell, on an atom, so that state might gain up to some tenths of an eV by relaxing.", "The study in r²SCAN has these doubts, which the hybrid hasn't tested. At a charge of +2, the S that has lost its O may regain a fourth bond by sharing an anion from nearby. Two thirds of such vacancies relaxed to that form in our runs, but no starting structure had it, and this one may have missed it. Of eight that missed it and were repeated in a larger supercell, two reached it there, in zircon-type YVO₄ and ScVO₄, and their energies fell by 1.7 and 1.0 eV. So here the energy at +2 may be too high, and a level too low or missing.", "The remaining notes are on the crystal's structure and ground state.", "The crystal lies 9 meV per atom above another structure of this formula, one from OQMD in space group P4_2/m."]}, "run_times": {"this_property": ["Our DFT code, r²SCAN DFPT permittivity and Born charges with their ground state (12 atoms, 147 k-points, further k-points of its own for the field's response): 57 s on 4 vCPUs (Intel Xeon 6975P-C).", "Our DFT code, RPA@r²SCAN dielectric matrix at one q-point with its ground state (12 atoms, 4 k-points, 711 empty bands, 150 eV screening cutoff): 13 s on 16 vCPUs (Intel Xeon).", "Our DFT code, DD-RSH-CAM single point (12 atoms, 108 k-points): 71 s on 16 vCPUs (Intel Xeon).", "Our DFT code, r²SCAN single point (12 atoms, 63 k-points): 6 s on 4 vCPUs (Intel Xeon Platinum 8488C).", "Our DFT code, HSE06 single point (12 atoms, 108 k-points): 41 s on 16 vCPUs (Intel Xeon).", "Our DFT code, r²SCAN single point with band energies (12 atoms, 108 k-points, bands at 4 k-points): 6 s on 4 vCPUs (AMD EPYC 9R45).", "Our DFT code, r²SCAN DFPT Γ-point phonons, permittivity and Born charges with their ground state (12 atoms, 147 k-points, further k-points of its own for the field's response): 6.8 min on 4 vCPUs (AMD EPYC 7R43).", "pydefect, finite-size charge corrections, 7 runs: 2 to 3 s each on 4 vCPUs, summing to 18 s.", "Its runs, timed or not, include those on the perfect crystal, and the semilocal search for the defect's structures."]}}